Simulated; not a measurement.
{"formula": "C10H8Cl4CuN2", "space_group": "P-1", "property": "Bader charges", "method": {"name": "r²SCAN+rVV10, with Bader's analysis of the density", "program": "our DFT code", "known_error": "In our tests on over 100 crystals, our DFT code's and VASP's mean charges of an element differed by 0.01 e in the median, and by about 0.3 e at most, in perchlorates, where our DFT code's match a calculation with all the electrons."}, "notes": ["Sites are numbered by element in the order of the structure's list, and are given only where an element's atoms differ by 0.05 e or more.", "A Bader charge is not an oxidation state: in a salt it's usually smaller, and in an alloy it also counts how the atoms share the space.", "Our own script averages the atoms' charges, and gives any maximum of the density on a bond between two like atoms of a non-metal or metalloid to those atoms.", "The remaining notes are on the crystal's structure and ground state.", "r²SCAN binds monovalent Cu in halides too weakly against divalent Cu and the metal, by 0.3 to 0.5 eV for each Cu atom in our tests against measurement. So it makes the real CuCl, CuBr and CuI unstable, and halides with less Cu too stable.", "Without a U, the gap in r²SCAN+rVV10 of a compound with moments on an open d shell can be several times too narrow.", "r²SCAN+rVV10 can choose the wrong magnetic order, or give one to a crystal that really has none."], "values": {"mean_charges_e": {"N": -1.3, "H": 0.11, "Cu": 1.05, "C": 0.23, "Cl": -0.42}, "charges_of_unlike_sites_e": {"C1": 0.65, "C2": 0.04, "C3": 0.5, "C4": -0.01, "C5": 0.5, "C6": -0.02, "C7": 0.66, "C8": -0.01, "C9": 0.0, "C10": 0.05, "Cl1": -0.64, "Cl2": -0.64, "Cl3": -0.2, "Cl4": -0.21}, "mean_basin_volumes_Å3": {"N": 11.9, "H": 6.1, "Cu": 11.2, "C": 10.2, "Cl": 30.2}}, "structure": {"cell": {"a": 8.31, "b": 8.477, "c": 10.248, "alpha": 74.99, "beta": 69.53, "gamma": 68.45}, "sites": [["N", "2i", 0.0914, 0.0039, 0.2429], ["N", "2i", 0.1855, 0.2526, 0.8249], ["H", "2i", 0.0321, 0.3213, 0.412], ["H", "2i", 0.0456, 0.2796, 0.0312], ["H", "2i", 0.2144, 0.462, 0.0491], ["H", "2i", 0.3277, 0.8659, 0.1171], ["H", "2i", 0.3598, 0.2664, 0.2824], ["H", "2i", 0.4604, 0.5259, 0.8379], ["H", "2i", 0.5137, 0.0289, 0.138], ["H", "2i", 0.4733, 0.5923, 0.3806], ["Cu", "2i", 0.0357, 0.1226, 0.8075], ["C", "2i", 0.0127, 0.1257, 0.3256], ["C", "2i", 0.1031, 0.2237, 0.3438], ["C", "2i", 0.1525, 0.3134, 0.9434], ["C", "2i", 0.2469, 0.4134, 0.952], ["C", "2i", 0.2697, 0.9685, 0.1799], ["C", "2i", 0.2854, 0.19, 0.2736], ["C", "2i", 0.3153, 0.2898, 0.7129], ["C", "2i", 0.3709, 0.0586, 0.1923], ["C", "2i", 0.3824, 0.4499, 0.8345], ["C", "2i", 0.4189, 0.3863, 0.712], ["Cl", "2i", 0.1359, 0.6272, 0.2868], ["Cl", "2i", 0.2015, 0.8698, 0.912], ["Cl", "2i", 0.2118, 0.8421, 0.5838], ["Cl", "2i", 0.3538, 0.2061, 0.5648]], "relaxed_in": "r²SCAN+rVV10", "starting_structure": "a measured one from the Crystallography Open Database"}, "ground_state": {"method": "r²SCAN+rVV10", "program": "our DFT code", "energy_above_hull_meV_per_atom": 295, "magnetic_order": "antiferromagnetic"}, "notes_on_the_results": {"notes": ["The remaining notes are on the crystal's structure and ground state.", "Its volume ends 6% smaller than in the measured structure from which it began. The calculation leaves out thermal and zero-point expansion."]}, "run_times": {"this_property": ["Our DFT code, r²SCAN+rVV10 single point with Bader charges (50 atoms, 80 k-points, spin-polarised): 10 min on 16 vCPUs (Intel Xeon)."]}}